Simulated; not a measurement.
{"formula": "DyCu3Mn4O12", "space_group": "Im-3", "property": "relaxed structure and formation energy", "method": {"name": "r²SCAN+U (U = 1.7 eV on Mn)", "program": "our DFT code", "known_error": "On oxides and halides with a U in our tests, it missed measured formation enthalpies by 0.03 eV per atom and volumes by 1% on average. Its competing phases and elements may have used any of our builds. Put on one zero, their energies agreed within 0.13 meV per atom in nine of ten, but about one magnetic run in fifty ended in another state."}, "notes": ["A learned potential took the relaxation's first steps, and DFT finished it. No distortion of lower symmetry was looked for, except any that an order of spins or orbitals brings, so the crystal may be unstable against one.", "The hull is built from a list of measured and predicted phases of these elements, in the same method. Most of those were relaxed by a learned potential and then loosely by DFT, which in a few left the potential's cell as it was.", "The energies of the metals with a U, and of O₂, F₂ and Cl₂, each have a shift that is fitted to measured formation enthalpies.", "The states at the Fermi level are averaged over about 0.1 eV.", "Our list of phases has no other structure of this formula, so none was compared.", "Dy is calculated as trivalent, with its 4f electrons held in the core, so their moment and levels are left out. Its PAW file is pslibrary's, regenerated with an added f projector that was set by agreement with VASP.", "r²SCAN+U can choose the wrong magnetic order, or give one to a crystal that really has none."], "caution": "Some of these results are doubtful; see the notes after them.", "values": {"formation_energy_eV_per_atom": -1.872, "energy_above_hull_meV_per_atom": 9, "band_gap_eV": 0.0, "states_at_fermi_level_per_eV_per_atom": 0.17, "unenhanced_sommerfeld_coefficient_mJ_per_K2_per_mol_of_atoms": 0.4, "density_g_per_cm3": 6.66, "volume_Å3_per_atom": 9.54, "magnetic_order_without_4f_moments": "ferrimagnetic", "kind_of_order_is_decided_in_this_method": true, "net_moment_without_4f_moments_μB_per_formula_unit": 10.0, "dimensions_of_bonding": 3, "is_polar": false, "nearest_neighbours_Å": {"Mn–O": 1.92, "Cu–O": 1.95, "Dy–O": 2.51}, "neighbours": {"Dy": "12 O at 2.51 Å [DyO₁₂ icosahedron]", "Cu": "8 O (4 at 1.95 and 4 at 2.76 Å) [CuO₄ square, angles 82 to 98°; 4 more O at 3.19 Å]", "Mn": "6 O at 1.92 Å [MnO₆ octahedron]", "O": "2 Mn at 1.92 Å, 2 Cu at 1.95 and 2.76 Å and 1 Dy at 2.51 Å"}, "shortest_distances_of_other_pairs_Å": {"Dy–Mn": 3.14, "Cu–Mn": 3.14, "Dy–Cu": 3.63, "Cu–Cu": 3.63, "Mn–Mn": 3.63}, "lowest_mixture_of_other_formulas": [{"formula": "DyMn2O5", "space_group": "Pbam", "share_of_atoms": 0.4, "formation_energy_eV_per_atom": -2.692, "structure_is_from": "the Materials Project"}, {"formula": "CuO", "space_group": "C2/c", "share_of_atoms": 0.3, "formation_energy_eV_per_atom": -0.845, "structure_is_from": "the Materials Project"}, {"formula": "MnO2", "space_group": "P4_2/mnm", "share_of_atoms": 0.3, "formation_energy_eV_per_atom": -1.836, "structure_is_from": "the Materials Project"}], "energy_above_that_mixture_meV_per_atom": 9}, "structure": {"cell": {"a": 7.252}, "sites": [["Dy", "2a", 0, 0, 0], ["Cu", "6b", 0, 0.5, 0.5], ["Mn", "8c", 0.25, 0.25, 0.25], ["O", "24g", 0, 0.177, 0.2977]], "relaxed_in": "r²SCAN+U (U = 1.7 eV on Mn)", "before_relaxation": {"source": "a calculated one from the Materials Project", "space_group": "Im-3", "cell": {"a": 7.408}, "sites": [["Dy", "2a", 0, 0, 0], ["Cu", "6b", 0, 0.5, 0.5], ["Mn", "8c", 0.25, 0.25, 0.25], ["O", "24g", 0, 0.1699, 0.3019]]}}, "notes_on_the_results": {"notes": ["Through its 12 O, Dy shares faces with 8 Mn, edges with 6 Cu, and corners with 12 Cu. Through its 8 O, Cu shares edges with 2 Dy, 4 Cu and 8 Mn, and corners with 4 Dy. Through its 6 O, Mn shares faces with 2 Dy, edges with 6 Cu, and corners with 6 Mn (Mn–O–Mn 142°).", "The formation energy is relative to hcp Dy (taken without spin, though weak 5d moments would lower that metal by about 20 meV per atom in r²SCAN with 4f frozen), fcc Cu, Mn's fitted energy and O₂'s fitted energy.", "The relaxed crystal is itself among the listed phases, one from the Materials Project, and the Materials Project or the COD lists a sample in its space group.", "Holding 4f in the core leaves false steps in formation energy from one lanthanide to the next. In our tests against measurement, and relative to La₂O₃, the sesquioxides in plain r²SCAN are bound too weakly by 0.4 eV for each Pr, 0.25 for Nd and 0.1 for Sm, and too strongly by up to 0.1 for Tb to Er and 0.2 for Tm. Gd's and Lu's, with 4f in the valence, are 0.15 and 0.2 too weak on that scale. The steps are smaller in alloys. The energy above the hull mostly cancels these steps. r²SCAN binds monovalent Cu in oxides too weakly against divalent Cu and the metal, by about 0.1 eV for each Cu atom in our test against measurement. So it makes Cu₂O unstable against CuO and Cu, though the real one is stable. A frozen 4f shell overstates the lanthanides' contraction.", "Occupations of the d shells' natural orbitals, out of 1 for each spin, with U = 1.7 eV on Mn: Mn, majority 0.99 × 3, 0.57 × 2 and minority 0.27 × 2, 0.13, 0.11 × 2.", "The electrons with a U may settle in several states, and this is the lowest that a search found in this cell.", "The crystal comes out as a metal with its U, which suits insulators: a U favours moments, and an order of charges or orbitals that would open a gap can be missed."]}, "run_times": {"relaxation_and_ground_state": ["The learned potential PET-OMat, first guess at the structure, which DFT may not use (20 atoms): 6 s on 4 vCPUs (AMD EPYC).", "Our DFT code, r²SCAN+U single point, 10 runs (20 atoms, spin-polarised): from 7 s (3×3×3 k-mesh, light settings) to 23 s (6×6×6 k-mesh, light settings) on 4 vCPUs, summing to 2.2 min.", "Our DFT code, r²SCAN+U single point, 14 runs (spin-polarised): from 13 s (20 atoms, 6×6×6 k-mesh, light settings) to 65 s (40 atoms, 108 k-points, light settings) on 16 vCPUs (AMD EPYC), summing to 6.3 min.", "Our DFT code, r²SCAN+U search for the lowest filling of the orbitals, 2 runs (20 atoms, 3×3×3 k-mesh, spin-polarised, light settings): 10 to 23 s each on 4 vCPUs (AMD EPYC).", "Our DFT code, r²SCAN+U single point, 4 runs (20 atoms, 4×4×4 k-mesh, spin-polarised): 51 to 53 s each on 4 vCPUs (AMD EPYC), summing to 3.5 min.", "Our DFT code, r²SCAN+U relaxation, 2 runs (20 atoms, 6×6×6 k-mesh, spin-polarised): 13 s (5 steps) and 15 s (6 steps) on 16 vCPUs (AMD EPYC).", "Our DFT code, r²SCAN+U single point with band energies, 3 runs (20 atoms, 8×8×8 k-mesh, spin-polarised): from 15 s (bands at 14 k-points) to 23 s (bands at 90 k-points) on 16 vCPUs (AMD EPYC), summing to 53 s.", "Together these used 2.5 vCPU-hours."]}}